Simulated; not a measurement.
{"film": "amorphous In–Zn oxide (In:Zn = 1:2)", "defect": "one added H", "method": "Plane-wave PAW DFT in VASP 6.6.1, with the potentials In_d, Ga_d_GW, Zn, O and H, at 450 eV, in a periodic amorphous cell of about 72 metal atoms, made self-consistent at the one k-point (¼, ¼, ¼). Each run begins with a rough one in PBEsol, which in a charged cell gives a BRMIX warning, as it starts from neutral atoms. Every run is a single point at a structure that r²SCAN relaxed in our DFT code, in a cell that a learned potential had quenched. A defect's structure is a minimum from a search about one site. It needn't be the lowest there, nor its charge the stable one. The cell has one defect for about 100 O, and a uniform background cancels any charge. Its O are matched to the perfect film's by the least movement, which also names any vacant site, and a distance from the defect is from the nearest of that site and its H. r²SCAN and LAK are meta-GGAs, and HSE06 is a screened hybrid. A quadrupole coupling, as NMR sees it, is C_Q = eQV_zz/h, where V_zz is the largest principal value in size of the electric field gradient at the nucleus, with the atoms at rest and no spin. η is that tensor's asymmetry, from 0 to 1, and near 1 the sign of C_Q means little. Q is 2.85783 for ²H, −25.58 for ¹⁷O, 772 for ¹¹⁵In, 107 for ⁷¹Ga and 122 for ⁶⁷Zn, in mb (Pyykkö, Mol. Phys. 116, 1328, 2018), the last good to 8%. The cores are frozen, so their polarisation is left out. The atoms described are any H, any hydroxyl's O, the nearest metal to any H on metal and, where electrons are trapped, the nearby metal or pair of metals whose spheres gain most s electrons in r²SCAN. Beside an H, those must also match the metals that hold the electrons in our DFT code. If that leaves no O or no metal, the most changed one is added, which is that within 4 Å whose 1s level the defect moves most, up or down. In, Ga and Zn count as bonded to O within 2.65, 2.35 and 2.5 Å, and to H within 2.45, 2.2 and 2.25, and H to O within 1.3.", "film's_making": "The film is modelled by 7 cubic, periodic and stoichiometric cells of 156 atoms, with no surface and no hydrogen of their own. A learned potential cooled each from a melt, at 10 K/ps from 1,900 to 700 K, at no pressure. 1 more of this film's cells was dropped for beginning to crystallise. r²SCAN relaxed the cells to zero pressure, though a cube keeps a shear stress of about 1 GPa, and aged them: it put a vacancy (neutral, and +2) or a proton at each O, or a hydride beside each metal atom, relaxed, undid that and relaxed again, and kept any form that was over 0.04 eV lower with no O–O or metal–metal bond. A wider search can still find lower ones. A sputtered or ALD film isn't made so, and its structure may differ.", "known_errors": "Against PySCF's r²SCAN with all electrons in 11 small molecules, the gradients at In, Ga and Zn were on average 10 to 12% too small with the usual potentials, and 2 to 4% with semicore ones, which free the next s and p shells. With either they were about 4% too small at O, and 3% too large at H. In four cells of amorphous InGaZnO₄, semicore potentials raised In's by 10%, Ga's by 9% and Zn's by 4%. No value here is corrected for that. In five defects' cells with the usual potentials, a cutoff of 600 eV or four k-points moved an element's in r²SCAN by under 1% on average. No larger cell was tried, and no second code has repeated a film.", "lab_check": "Against seven measured couplings of Zn, Ga and O in crystalline oxides and hydroxides, r²SCAN's median miss was 20%, which misses our bar of 15%, LAK's 20% and HSE06's 18%. r²SCAN's were 20 to 26% too small at three Ga, 43% at the one Zn, and up to 17% too large at three O. With semicore potentials, which we tried afterwards, its median miss was 18%. We found none at In or H, or in a film.", "series": "Quadrupole couplings: added H atoms in amorphous In–Zn oxide (In:Zn = 1:2)", "cell": {"name": "cell 6, site 117", "atoms_with_no_defect": "In24 Zn48 O84", "side_Å": 12.61, "film's_density_g/cm³": 6.17}, "charge": "+1", "hydrogen_is": "a hydroxyl", "atoms_within_4_Å_of_the_defect_or_described_below,_by_their_numbers_in_this_cell,_xyz_in_Å": "H 156: 0.00 0.00 0.00; O 110: -0.26 -0.45 -0.83; O 137: 0.09 -0.12 1.81; O 73: 2.17 0.79 -0.26; Zn 65: -1.03 -1.63 1.33; O 82: -1.73 1.85 -0.10; In 15: 1.29 0.08 -2.17; In 6: -2.36 -0.10 -1.12; In 13: -0.80 1.75 2.01; In 5: 2.15 -0.32 1.87; O 105: -2.85 -1.11 0.78; O 117: 0.73 2.32 -2.16; O 102: -0.43 -3.28 0.29; In 17: 1.65 2.97 -0.37; Zn 53: -1.21 2.57 -1.90; O 128: 0.97 -2.16 -2.48; O 111: 2.61 -2.19 0.82; O 154: 0.66 3.07 1.59; In 4: 1.47 -3.14 -0.68; O 98: -1.93 1.06 -2.94; O 114: -2.35 -2.09 -2.06", "nuclei": [{"nucleus": "²H of atom 156", "is": "a hydroxyl's H", "neighbours_(and_how_many_O_each_metal_has)": "nearest O at 0.978 and 1.82 Å; its O has In at 2.12 Å (6 O), In at 2.14 Å (6 O)", "C_Q_MHz": {"r²SCAN": 0.25, "LAK": 0.248, "HSE06": 0.251}, "η": {"r²SCAN": 0.07, "LAK": 0.07, "HSE06": 0.07}}, {"nucleus": "¹⁷O of atom 110", "is": "a hydroxyl's O", "neighbours_(and_how_many_O_each_metal_has)": "In at 2.12 Å (6 O), In at 2.14 Å (6 O); H at 0.978 Å", "from_the_defect_Å": 0.98, "in_the_perfect_film": "In at 2.12 Å (6 O), In at 2.18 Å (6 O), Zn at 2.20 Å (5 O), In at 2.28 Å (5 O)", "moved_from_there_Å": 0.38, "in_the_perfect_film_in_r²SCAN": {"C_Q_MHz": -2.79, "η": 0.79}, "C_Q_MHz": {"r²SCAN": 5.22, "LAK": -5.3, "HSE06": 5.38}, "η": {"r²SCAN": 0.9, "LAK": 0.94, "HSE06": 0.84}}, {"nucleus": "⁶⁷Zn of atom 53", "is": "the most changed metal within 4 Å", "neighbours": "O at 1.97, 1.98, 1.98 and 2.01 Å; nearest metal Zn at 2.90 Å", "from_the_defect_Å": 3.42, "in_the_perfect_film": "O at 1.96, 1.96, 1.99 and 1.99 Å; nearest metal Zn at 2.91 Å", "moved_from_there_Å": 0.11, "in_the_perfect_film_in_r²SCAN": {"C_Q_MHz": -10.2, "η": 0.76}, "C_Q_MHz": {"r²SCAN": 8.5, "LAK": 8.7, "HSE06": 8.5}, "η": {"r²SCAN": 0.69, "LAK": 0.71, "HSE06": 0.76}}], "other_atoms_within_4_Å": {"columns": "the atom (and its neighbours), its distance from the defect in Å, C_Q in MHz in the perfect film in r²SCAN, the same here in r²SCAN, LAK and HSE06, and η here in r²SCAN", "rows": ["O 137 (In2Zn, was In2Zn2) 1.82 2.45 4.16 3.86 4.38 0.31", "O 73 (In4) 2.32 2.08 1.25 1.12 1.38 0.89", "Zn 65 (4 O, was 5 O) 2.35 11.3 18.8 19.2 19.1 0.09", "O 82 (In2Zn2) 2.53 -2.10 2.35 2.23 2.50 0.82", "In 15 (6 O) 2.53 -148 -201 -198 -211 0.67", "In 6 (6 O) 2.61 -105 76 74 79 0.67", "In 13 (6 O, was 5 O) 2.78 -193 -344 -344 -361 0.67", "In 5 (6 O) 2.87 -200 213 212 222 0.61", "O 105 (InZn3) 3.16 2.28 2.67 2.54 2.81 0.20", "O 117 (In2Zn2) 3.25 0.78 0.89 0.83 0.99 0.51", "O 102 (InZn3) 3.32 -2.35 -2.11 -2.01 -2.22 0.74", "In 17 (6 O) 3.42 -135 -142 -141 -149 0.55", "O 128 (In2Zn2) 3.43 2.00 -2.18 -2.10 -2.29 0.84", "O 111 (In3Zn, was In3) 3.51 3.50 3.64 3.40 3.88 0.51", "O 154 (In3Zn) 3.52 -2.77 1.88 1.78 1.99 0.90", "In 4 (4 O, was 5 O) 3.53 -146 -155 -153 -163 0.44", "O 98 (In2Zn2) 3.68 2.74 2.96 2.70 3.19 0.19", "O 114 (InZn3) 3.76 2.70 2.52 2.38 2.65 0.90"]}, "run_times": ["r²SCAN ground state, with core levels and field gradients, in VASP, 2 runs (156 to 157 atoms): 397 to 733 s each on 16 vCPUs (AMD EPYC).", "LAK ground state, with core levels and field gradients, in VASP (157 atoms): 451 s on 16 vCPUs (AMD EPYC).", "HSE06 ground state, with core levels and field gradients, in VASP (157 atoms): 2,866 s on 16 vCPUs (Intel Xeon)."]}